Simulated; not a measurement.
{"material": "amorphous Ga₇₂In₁₅Sn₁₃ oxide", "family": "amorphous oxide semiconductors", "design": {"base": "Ga", "second": "In", "second_percent": 15, "third": "Sn", "third_percent": 13, "fourth": null, "fourth_percent": 0}, "nominal_atomic_percent": {"Ga": 28.07, "In": 5.85, "O": 61.01, "Sn": 5.07}, "method": "One cell of this glass, which learned potentials quenched from the melt and DFT then relaxed. One cell's values scatter about the glass's. Springs kept the hot anions from pairing. So fast a quench leaves more disorder than a real glass has, and the composition may really crystallise or unmix. VASP then calculated the cells in r²SCAN+rVV10 at one k-point, without spin. A cell counts as relaxed if no force is over 0.15 eV/Å. A learned potential proposes how the ions follow a strain or a field, and directions in which it slides are pinned. That can leave one cell's modulus a fifth too high. The moduli are Voigt's averages, an upper bound. Neighbours are counted within 1.32 times the cation's usual distance to its three nearest anions, and their means are over the cations. The mean bond length averages each kind of bond's median. The formation energy is from the elements' crystals and molecules, whose runs had their own cutoff and k-meshes, with no correction. The electrons' responses are plain r²SCAN's. The spectrum is of independent electrons on a finer mesh, with the empty bands raised by HSE06's shift. Tauc's line is fitted where α is 30,000 to 200,000 per cm, and no gap is given where it ends well below the cells' lowest transitions. The index is at 633 nm, from ε∞ in a finite field, with that spectrum's dispersion.", "check_against_measurements": {"summary": "Against measurements on dense films and bulk glasses of oxides and oxynitrides, this method's mean error, and its root-mean-square error in a change, were: density 1% low and 5% (45 cases); Young's modulus 18% low and 21% (29 cases); index 1% high and 3% (34 cases); dielectric constant κ 3% low and 37% (76 cases); Tauc gap 13% low and 23% (31 cases, and 1 with no value). Over amorphous materials of all sorts, they were 1% high and 2% for 50 bond lengths, and 1% high and 13% for 53 coordination numbers. No formation energy or thermal conductivity was compared.", "properties": {"density": {"bar": "met", "least_change_taken_as_resolved": "12%"}, "Young's modulus": {"bar": "missed, with an error in a change of 21% (23% among films), against a bar of 11% and 64% for predicting no change", "least_change_taken_as_resolved": "26%"}, "refractive index": {"bar": "missed, with an error in a change of 4.1% among films, against a bar of 3.5% and 19% for predicting no change", "least_change_taken_as_resolved": "7%"}, "dielectric constant κ": {"bar": "missed, with an error in a change of 37% (45% among films), against a bar of 15% and 90% for predicting no change", "least_change_taken_as_resolved": "57%"}, "mean bond length": {"bar": "missed, with an error in a change of 2.7% among films, against a bar of 2% and 22% for predicting no change", "least_change_taken_as_resolved": "4%"}, "mean coordination number": {"bar": "missed, with an error in a change of 13% (15% among films), against a bar of 10% and 69% for predicting no change", "least_change_taken_as_resolved": "17%"}}}, "atoms_in_the_cell": {"Ga": 28, "In": 6, "O": 61, "Sn": 5}, "density_g_per_cm3": 5.807, "youngs_modulus_gpa": 114.512, "mean_coordination": 4.974, "mean_bond_length_angstrom": 1.967, "formation_energy_ev_per_atom": -1.935, "static_dielectric_constant": 13.511, "refractive_index": 1.968, "bulk_modulus_gpa": 113.805, "shear_modulus_gpa": 42.976, "electronic_dielectric_constant": 3.728, "hse06_gap_between_levels_at_gamma_ev": 2.93, "failures": [], "structure_from_the_learned_potential": {"cubic_cell_side_angstrom": 10.656, "positions_angstrom": {"Ga": [[2.027, 1.206, 5.329], [8.087, 1.692, 2.31], [10.381, 5.647, 6.827], [0.752, 2.973, 7.704], [1.263, 4.069, 5.01], [3.56, 5.489, 2.975], [0.584, 8.878, 5.791], [0.654, 6.667, 1.706], [8.207, 7.989, 0.112], [3.129, 5.805, 7.334], [5.31, 3.199, 6.959], [6.416, 3.904, 3.316], [9.081, 4.736, 1.177], [1.17, 5.372, 9.859], [4.141, 0.692, 8.611], [6.716, 2.206, 10.13], [2.219, 8.405, 3.281], [9.465, 2.043, 9.42], [0.113, 2.089, 2.678], [1.631, 1.91, 10.615], [8.834, 7.925, 3.084], [10.201, 8.118, 8.393], [5.758, 5.97, 5.606], [3.391, 7.587, 0.609], [3.686, 9.149, 6.341], [9.324, 0.186, 4.772], [3.967, 3.736, 9.766], [1.345, 0.088, 8.078]], "In": [[7.487, 0.427, 7.105], [3.226, 2.517, 2.591], [5.95, 10.004, 0.558], [10.292, 10.004, 1.067], [8.489, 3.652, 5.921], [7.881, 5.05, 8.73]], "O": [[9.57, 6.452, 2.328], [9.516, 0.628, 2.927], [4.117, 5.925, 1.136], [9.851, 8.626, 10.119], [8.646, 9.193, 7.481], [2.417, 4.175, 3.602], [3.709, 7.577, 7.427], [0.004, 6.262, 8.667], [1.703, 7.048, 0.16], [7.265, 4.716, 1.905], [3.716, 8.567, 2.233], [3.627, 1.198, 4.177], [1.574, 1.404, 1.808], [4.173, 2.584, 8.285], [7.332, 7.499, 4.157], [5.891, 6.2, 9.252], [4.551, 4.869, 6.519], [8.494, 9.034, 1.644], [8.782, 1.62, 5.816], [9.313, 3.136, 2.276], [10.637, 1.305, 8.058], [2.813, 0.18, 6.818], [8.156, 6.121, 10.582], [5.255, 0.949, 10.068], [10.164, 4.7, 5.138], [0.267, 4.999, 0.806], [2.964, 5.18, 9.092], [0.999, 9.033, 7.73], [9.808, 3.885, 7.643], [10.443, 1.165, 0.09], [7.836, 1.333, 8.881], [6.231, 7.465, 6.642], [5.721, 1.554, 6.199], [4.738, 3.961, 2.727], [1.04, 3.358, 9.485], [4.741, 6.512, 4.097], [4.346, 8.694, 10.194], [10.236, 7.475, 6.402], [4.821, 9.337, 4.884], [9.547, 8.89, 4.535], [0.717, 8.714, 2.246], [6.994, 3.608, 7.528], [2.258, 8.596, 5.092], [6.97, 8.884, 9.726], [5.929, 10.133, 2.665], [6.755, 2.071, 3.522], [6.826, 4.595, 4.937], [2.005, 6.587, 2.993], [0.854, 2.309, 4.279], [8.389, 5.995, 6.921], [6.32, 7.56, 1.485], [1.97, 2.805, 6.388], [8.521, 3.507, 10.206], [1.614, 5.42, 6.418], [3.12, 2.933, 0.497], [5.753, 3.83, 10.328], [0.481, 0.03, 5.427], [7.389, 10.209, 5.166], [7.378, 1.089, 0.811], [5.052, 9.903, 7.712], [2.428, 0.591, 9.481]], "Sn": [[8.158, 7.93, 6.02], [5.531, 8.214, 3.269], [6.073, 5.719, 0.6], [5.445, 8.051, 8.572], [5.63, 0.527, 4.452]]}}, "structure_relaxed_by_dft": {"cubic_cell_side_angstrom": 10.639, "positions_angstrom": {"Ga": [[2.037, 1.198, 5.326], [8.091, 1.676, 2.303], [10.349, 5.621, 6.812], [0.775, 2.964, 7.689], [1.25, 4.05, 4.987], [3.543, 5.459, 2.962], [0.597, 8.836, 5.785], [0.654, 6.644, 1.719], [8.194, 7.993, 0.117], [3.119, 5.815, 7.311], [5.283, 3.211, 6.928], [6.421, 3.885, 3.316], [9.062, 4.738, 1.186], [1.167, 5.364, 9.847], [4.123, 0.71, 8.559], [6.71, 2.232, 10.103], [2.222, 8.411, 3.268], [9.441, 2.053, 9.381], [0.13, 2.091, 2.667], [1.63, 1.894, 10.603], [8.824, 7.926, 3.075], [10.183, 8.093, 8.389], [5.757, 5.979, 5.575], [3.378, 7.593, 0.585], [3.701, 9.14, 6.323], [9.326, 0.189, 4.795], [3.941, 3.745, 9.745], [1.334, 0.063, 8.066]], "In": [[7.399, 0.367, 7.133], [3.243, 2.479, 2.574], [5.936, 10.025, 0.54], [10.285, 10.007, 1.071], [8.457, 3.605, 5.932], [7.86, 5.052, 8.717]], "O": [[9.546, 6.43, 2.338], [9.519, 0.621, 2.937], [4.105, 5.923, 1.133], [9.851, 8.626, 10.116], [8.648, 9.151, 7.489], [2.357, 4.138, 3.529], [3.709, 7.589, 7.421], [10.621, 6.235, 8.655], [1.687, 7.041, 0.156], [7.245, 4.72, 1.907], [3.714, 8.579, 2.207], [3.629, 1.179, 4.174], [1.587, 1.344, 1.818], [4.132, 2.606, 8.254], [7.313, 7.48, 4.141], [5.888, 6.206, 9.23], [4.53, 4.883, 6.477], [8.475, 9.049, 1.648], [8.732, 1.582, 5.858], [9.3, 3.136, 2.275], [10.624, 1.298, 8.04], [2.847, 0.183, 6.843], [8.155, 6.118, 10.568], [5.236, 0.977, 10.027], [10.121, 4.656, 5.133], [0.276, 4.967, 0.82], [2.97, 5.215, 9.08], [1.029, 8.974, 7.727], [9.784, 3.852, 7.649], [10.414, 1.192, 0.098], [7.817, 1.327, 8.859], [6.227, 7.466, 6.631], [5.692, 1.554, 6.183], [4.729, 3.936, 2.751], [1.074, 3.366, 9.467], [4.731, 6.502, 4.066], [4.342, 8.702, 10.152], [10.216, 7.439, 6.372], [4.819, 9.317, 4.856], [9.546, 8.882, 4.53], [0.7, 8.7, 2.25], [6.961, 3.603, 7.537], [2.277, 8.586, 5.085], [6.965, 8.893, 9.701], [5.928, 10.129, 2.652], [6.765, 2.054, 3.535], [6.825, 4.582, 4.941], [2.006, 6.582, 3.009], [0.818, 2.275, 4.303], [8.36, 5.985, 6.907], [6.314, 7.555, 1.468], [2.002, 2.809, 6.371], [8.489, 3.507, 10.191], [1.605, 5.416, 6.386], [3.111, 2.936, 0.509], [5.728, 3.844, 10.317], [0.497, 0.026, 5.485], [7.372, 10.151, 5.183], [7.353, 1.093, 0.807], [5.125, 9.911, 7.677], [2.42, 0.578, 9.473]], "Sn": [[8.146, 7.919, 6.003], [5.522, 8.206, 3.241], [6.06, 5.716, 0.596], [5.452, 8.052, 8.55], [5.636, 0.519, 4.443]]}}, "run_times": ["melt and quench on the learned potential PET-MAD-S 1.6 (with VASP's single points, to correct its pressure), 6 runs (100 atoms): 3,820 to 6,636 s each on 16 vCPUs (AMD EPYC).", "r²SCAN+rVV10 relaxation in VASP, 6 runs (100 atoms): 1,534 to 4,257 s each on 16 vCPUs (AMD EPYC, Intel Xeon).", "r²SCAN response to a field in VASP, 4 runs (100 atoms): 2,591 to 5,841 s each on 16 vCPUs (AMD EPYC).", "r²SCAN+rVV10 force constants in VASP, 4 runs (100 atoms): 1,439 to 6,434 s each on 16 vCPUs (AMD EPYC, Intel Xeon).", "r²SCAN+rVV10 elastic constants in VASP, with no result: 3,474 s on 16 vCPUs (Intel Xeon).", "HSE06 levels in VASP, 4 runs (100 atoms): 283 to 532 s each on 16 vCPUs (AMD EPYC).", "r²SCAN optical spectrum in VASP, 4 runs (100 atoms): 1,200 to 2,539 s each on 16 vCPUs (AMD EPYC, Intel Xeon).", "r²SCAN+rVV10 elastic constants in VASP, 5 runs (100 atoms): 2,093 to 3,984 s each on 16 vCPUs (AMD EPYC, Intel Xeon)."]}